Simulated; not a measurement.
{"formula": "Li2In2SiSe6", "space_group": "Cc", "property": "the gap and the moments in a hybrid functional", "method": {"name": "a hybrid functional, starting from the crystal as relaxed in r²SCAN+rVV10", "program": "dft", "settings": {"hybrid": "PBE0"}, "run_in": "PBE0", "as_run": ["The DFT code calculated the crystal as relaxed in r²SCAN+rVV10, with no atom moved, in PBE0, which has 25% exact exchange at every range, with the rest of exchange and correlation from PBE."], "in_general": "Bands and any moments are made self-consistent in the hybrid from the ground state's magnetic order, with atoms held and without spin–orbit coupling. The less a crystal screens, the more exact exchange it needs. In our tests against 125 nonmagnetic solids' measured gaps, HSE06 was mostly nearer where PBE0 gave under 5 eV, which averaged 0.5 too wide. PBE0 was nearer above. Beyond 6.5 eV both fell short. The DFT code gives the levels and the moments, and our own scripts find the band edges among them."}, "notes": ["The DFT code calculated the crystal as relaxed in r²SCAN+rVV10, with no atom moved, in PBE0, which has 25% exact exchange at every range, with the rest of exchange and correlation from PBE."], "structure": {"cell": {"a": 12.67, "b": 7.368, "c": 12.614, "beta": 109.92}, "sites": [["Li", "4a", 0, 0.1016, 0], ["Li", "4a", 0.2102, 0.3007, 0.6654], ["In", "4a", 0.0222, 0.4035, 0.3127], ["In", "4a", 0.3441, 0.0674, 0.0095], ["Si", "4a", 0.2749, 0.2328, 0.2516], ["Se", "4a", 0.0178, 0.2544, 0.4978], ["Se", "4a", 0.1979, 0.2638, 0.0627], ["Se", "4a", 0.2044, 0.0191, 0.8029], ["Se", "4a", 0.2305, 0.4795, 0.335], ["Se", "4a", 0.3959, 0.2364, 0.6222], ["Se", "4a", 0.4635, 0.2485, 0.3021]], "relaxed_in": "r²SCAN+rVV10", "starting_structure": "a measured one from the Crystallography Open Database"}, "values": {"band_gap_by_PBE0_in_eV": 3.12}, "notes_on_the_results": {"notes": ["Band gap (PBE0): 3.12 eV, direct, at Γ. r²SCAN+rVV10's own gap is 1.95 eV, and direct."]}, "run_times": {"this_calculation": ["PBE0 single point with band energies (22 atoms, 24 k-points, bands at 2 k-points): 57 s on 32 vCPUs (AMD EPYC)."]}}